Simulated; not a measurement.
{"formula": "Ga4SnS7", "space_group": "Pc", "property": "point defect", "of": {"defect": "interstitial H"}, "method": {"name": "DD-RSH-CAM supercell at one k-point, with the atoms held where r²SCAN left them after a search in PBEsol, and corrected for its size", "program": "VASP 6.6.1, with our DFT code for the band gap and the permittivities, and pydefect 0.10.1 for the correction", "known_error": "Hydrogen's levels were 0.13 eV from measured ones on average in eight semiconductors, though in wide gaps it came out deep where a shallow state is also seen."}, "notes": ["Charges from +1 to −1 were calculated, in a supercell of 48 atoms whose images lie 9.7 Å apart. There, at one mean-value k-point, away from Γ, VASP relaxed twelve defect structures with PBEsol, and then, with r²SCAN, the best at each charge that the defect held. A relaxation stops, often at its first step in the second functional, once it is predicted to gain under 4 meV more in the first or 8 meV in the second, and that gain is counted. One that runs out of steps may have up to 50 meV left. The size correction (after Kumagai and Oba) uses a static permittivity of 8 to 21 by axis.", "VASP then ran DD-RSH-CAM on four of the defect's structures and on the perfect cell, with the atoms held. Those are the states that were stable in r²SCAN or might become so, and the hybrid hasn't tested any other charge. The valence-band top is the perfect cell's highest level, moved by r²SCAN's step from its k-point to the true top, and the gap of 3.8 eV is DD-RSH-CAM's by our DFT code. These values leave out spin–orbit coupling, which hardly changes the ground state's gap. DD-RSH-CAM's share of exact exchange falls from 100% at short range to 18% at long range, which is the inverse of the crystal's electronic permittivity, and is half way between at 0.4 Å.", "Only its likeliest places were calculated, so a lower one may have been missed. Only the nearest neighbours are listed, so longer bonds may be left out.", "The remaining notes are on the crystal's structure and ground state.", "The gap in r²SCAN is typically 20 to 30% too narrow, by our tests."], "values": {"host_band_gap_eV": 3.78, "stable_charges": [1, -1], "transition_levels": [{"charges": "+1/-1", "above_valence_band_eV": 2.44, "below_conduction_band_eV": 1.34}]}, "structure": {"cell": {"a": 7.31, "b": 6.42, "c": 12.515, "beta": 106.36}, "sites": [["Ga", "2a", 0, 0.0605, 0], ["Ga", "2a", 0.2491, 0.4251, 0.508], ["Ga", "2a", 0.3703, 0.2469, 0.2424], ["Ga", "2a", 0.5044, 0.0726, 0.0022], ["Sn", "2a", 0.8489, 0.3677, 0.1984], ["S", "2a", 0.0916, 0.0642, 0.1915], ["S", "2a", 0.2163, 0.2435, 0.9294], ["S", "2a", 0.3629, 0.4198, 0.6924], ["S", "2a", 0.4771, 0.2628, 0.4367], ["S", "2a", 0.6029, 0.0608, 0.1935], ["S", "2a", 0.7325, 0.2586, 0.9565], ["S", "2a", 0.9626, 0.2702, 0.4358]], "relaxed_in": "r²SCAN", "starting_structure": "a measured one from the Crystallography Open Database"}, "ground_state": {"method": "r²SCAN", "program": "our DFT code", "energy_above_hull_meV_per_atom": 0, "magnetic_order": "none"}, "notes_on_the_results": {"notes": ["As the Fermi level rises through the gap, the defect's charge goes from +1 to −1. (+1/−1) lies 2.44 eV above the valence-band top and 1.34 eV below the conduction-band bottom. It takes more than one electron at once (negative U), and there the charge 0 lies 0.66 eV higher.", "Counting from the valence-band top, the study from r²SCAN's energies, in HSE06's gap of 3.2 eV, has (+1/−1) at 1.98 eV. That puts (+1/−1) 1.26 eV below HSE06's conduction-band bottom.", "At a charge of +1, it has 1 S at 1.35 Å. At a charge of −1, it has 1 Ga at 1.65 Å and 1 Sn at 2.00 Å."]}, "run_times": {"this_property": ["Our DFT code, r²SCAN DFPT permittivity and Born charges with their ground state (24 atoms, 36 k-points, further k-points of its own for the field's response): 62 s on 16 vCPUs (AMD EPYC).", "Our DFT code, RPA@r²SCAN dielectric matrix at one q-point with its ground state (24 atoms, 2 k-points, 2,351 empty bands, 100 eV screening cutoff): 2.1 min on 16 vCPUs (AMD EPYC).", "Our DFT code, DD-RSH-CAM single point (24 atoms, 24 k-points): 2.4 min on 32 vCPUs (AMD EPYC).", "Our DFT code, DD-RSH-CAM's screened stand-in single point with band energies (24 atoms, 24 k-points, bands at 2 k-points): 4.4 min on 32 vCPUs (AMD EPYC).", "Our DFT code, r²SCAN single point (24 atoms, 24 k-points): 23 s on 4 vCPUs (AMD EPYC).", "Our DFT code, HSE06 single point with band energies (24 atoms, 24 k-points, bands at 2 k-points): 3.1 min on 32 vCPUs (AMD EPYC).", "Our DFT code, r²SCAN single point with band energies (24 atoms, 36 k-points, bands at 4 k-points): 13 s on 16 vCPUs (AMD EPYC).", "Our DFT code, r²SCAN DFPT Γ-point phonons, permittivity and Born charges with their ground state (24 atoms, 36 k-points, further k-points of its own for the field's response): 2.8 min on 16 vCPUs (AMD EPYC).", "pydefect, finite-size charge corrections, 22 runs: 2 to 4 s each on 4 vCPUs, summing to 62 s.", "Its runs, timed or not, include those on the perfect crystal, and the semilocal search for the defect's structures."]}}